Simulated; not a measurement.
{"formula": "Ca2HfO4", "space_group": "Pbam", "property": "band gap under pressure", "method": {"name": "r²SCAN, from cells of slightly less and more volume with the shape and atoms relaxed, at 0 K", "program": "dft", "known_error": "In our tests of r²SCAN on nine mostly stiff crystals without moments, the gap's dE/d ln V was on average 1.0 eV from the measured one and its dE/dP 7 meV per GPa, though a soft crystal's error per GPa can be many times that."}, "notes": ["The slopes leave out spin–orbit coupling, which can change them.", "The remaining notes are on the crystal's structure and ground state.", "The gap in r²SCAN is typically 20 to 30% too narrow, by our tests."], "caution": "The crystal's structure or ground state is in some doubt; see the notes after the results.", "values": {"gap_slope_with_pressure_meV_per_GPa": 8.0, "gap_slope_with_log_volume_eV": -1.08, "least_direct_gap_slope_with_log_volume_eV": -1.08, "hydrostatic_bulk_modulus_GPa": 135}, "structure": {"cell": {"a": 5.709, "b": 9.847, "c": 3.263}, "sites": [["Ca", "4g", 0.0669, 0.3195, 0], ["Hf", "2b", 0, 0, 0.5], ["O", "4g", 0.2278, 0.0445, 0], ["O", "4h", 0.138, 0.8066, 0.5]], "relaxed_in": "r²SCAN", "starting_structure": "a calculated one from the Materials Project"}, "ground_state": {"method": "r²SCAN", "program": "dft", "energy_above_hull_meV_per_atom": 3, "band_gap_eV": 4.36, "band_gap_with_spin_orbit_eV": 4.36, "magnetic_order": "none"}, "notes_on_the_results": {"notes": ["With 2% less and more volume (steps of 0.02 in ln V), and the shape and atoms relaxed, the pressure changes by +2.81 and −2.58 GPa, which is a bulk modulus of 135 GPa. Each 1% of volume changes a by 0.29%, b by 0.47% and c by 0.24%.", "The r²SCAN gap changes by +19 meV when squeezed and by −24 meV when stretched, so dE/d ln V is −1.08 eV and dE/dP is 8.0 meV per GPa.", "The gap stays direct, so the least direct gap has nearly the same slope.", "The remaining notes are on the crystal's structure and ground state.", "Learned potentials relaxed some other structures of this formula and put them higher, and DFT didn't calculate them, so one may still be lower."]}, "run_times": {"this_property": ["r²SCAN relaxation in a fixed cell, 6 runs (14 atoms, 210 k-points): from 12 s (4 steps) to 43 s (5 steps) on 16 vCPUs (AMD EPYC), summing to 2.3 min.", "r²SCAN single point with band energies, 3 runs (14 atoms, 60 k-points, bands at 86 k-points): 5 to 7 s each on 16 vCPUs (AMD EPYC), summing to 19 s.", "Together these used 42 vCPU-minutes."]}}